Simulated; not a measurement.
{"property": "capture of carriers at a defect's level", "host": "wurtzite AlN", "formula": "AlN", "space_group": "P6_3mc", "defect": "Ge on a site of Al next to S on a site of N", "symbol": "Ge_Al–S_N", "level": "(+1/0)", "series": ["Capture at the levels of Ge_Al–S_N in wurtzite AlN", "Capture at the (+1/0) level of Ge_Al in wurtzite AlN, alone and with a neighbouring defect", "Capture at the (+1/0) level of S_N in wurtzite AlN, alone and with a neighbouring defect"], "method": "Every value is calculated by DFT, and not measured, in our plane-wave PAW DFT code. Each is under its method's name: the screened hybrid HSE06; DD-r²SCAN, which is r²SCAN with a share of 1/ε∞ = 0.236 of unscreened exact exchange; the middle-range hybrid HISS; or plain r²SCAN, whose gap is too narrow. The cell has 160 sites, on r²SCAN's lattice, with one mean-value k-point and smooth cutoffs centred on 480 eV (HSE06 and HISS) and 510 eV (DD-r²SCAN and r²SCAN). Each charge's start came from a search of many sites, shapes and spins in r²SCAN and HSE06, on an earlier build. HSE06 relaxed those starts. To find two states that a downhill path joins, one charge's structure is then given the other charge and relaxed. Each method relaxed both states at those spins, and followed each along the line through the minima, with closed shells kept unpolarised. Lower electronic states were searched for at both minima's structures, and not at the other points. The points take a looser SCF tolerance than the default, which moved a test's energy by under 0.2 meV. Where the carrier leaves its orbital on the defect, the difference of the two curves is extended as a straight line. Levels have Kumagai and Oba's correction (Phys. Rev. B 89, 195205), and count from that method's own band edges. The ions beyond the cell are added, as a second vibration that a point charge displaces, to the relaxation energies, Huang–Rhys factors, light, barriers and cross-sections. Cross-sections follow Alkauskas, Yan and Van de Walle (Phys. Rev. B 90, 075202), on each method's anharmonic curves. All take HSE06's electron–phonon coupling with the bands within 26 meV of the edge, uncorrected for the cell's charge, and a point charge's Sommerfeld factor at HSE06's harmonic mean mass. That analysis is by our own code. There is no spin–orbit coupling, dispersion term, vibrational entropy or narrowing of the gap by vibrations.", "lab_check": {"result": "This kind missed most of the marks that were set before it was compared with measurements. Only its levels passed. The figures are HSE06's, mostly for Si, Ge and GaN, and no gate oxide or silicon nitride was checked.", "levels": "Passed in HSE06 and DD-r²SCAN, and missed in the other two. 55 of 57 were found, and missed by 0.13 eV on average (10% of the gap), and by up to 0.67. DD-r²SCAN's missed by 0.13, HISS's by 0.18 and r²SCAN's by 0.28. Differences within a host missed by 0.14 eV, which is 90% of their mean size, though those over 0.2 eV had the right sign in 93% of pairs. The only three in oxides (Ga₂O₃ and ZnO) were all about 0.4 eV too shallow (34 to 71% of their depth). HSE06's gaps of GaN and AlN are 8% too narrow, and the other hybrids' 5 to 16% too wide. Oxides' gaps may be further off.", "relaxation_energies": "Missed. 20 were too large by 0.17 eV on average (53% of the measured mean), as an offset and not a factor, and the other hybrids' were larger still. In GaN about 0.07 eV of that comes from how the measured ones are defined. Changes within a host were good to 28%, and those over 0.1 eV had the right sign in 96% of pairs. Ten phonon energies were 37% too low, largely as they leave out the ions beyond the cell.", "light": "Missed. All 16 energies were too low, by 0.45 eV on average (17%; DD-r²SCAN's missed by 12% and HISS's by 11%) and by up to 1.3 in ZnO, though changes over 0.2 eV within a host all had the right sign. Ten widths in GaN were within 11% on average, but their order was unreliable.", "cross_sections": "Missed badly. 30 of 44 got a value. The 16 that release under three times their relaxation energy were off by a median factor of 10, and by up to 10⁵. The other 14 were off by a median factor of about 6,000, and by up to 10¹⁰ or more, nearly all too low, as were all 7 at attractive centres.", "barriers": "Missed. The cross-sections' own had a value for only 11, which missed by 0.02 eV on average, or as much as their size. Of the 16 classical barriers on the curves, 8 were under 0.1 eV, and the rest were 0.12 to 2.3 eV. So a high barrier or a small cross-section here doesn't show that the real capture is slow."}, "known_error": "A random sample, of 69 levels of 25 defects, was repeated in HSE06 in a cell about twice as large, at one k-point. In gaps over 2 eV the levels moved by 0.3% of the gap on average, the relaxation energies by 1.5% of their mean and the barriers by 5% of theirs. In narrower gaps those were 1.3%, 7% and 27%, the last mostly in a few cases. Cross-sections typically moved under twofold, but at worst by over 10⁵ (in Ge). By the later, fuller set of those repeats, about one in nine distances between the minima, and one in seven Huang–Rhys factors, moved by 10% or more. Searching 26 crossings in all coordinates changed their barriers by about 20% of their mean, and lowered 5 by over 0.1 eV. In a small cell, VASP's HSE06 repeated 172 sums of the two relaxation energies to 0.3% of their mean in the wider gaps, and to 0.5% in the narrower. In one more it ended in another electronic state, and was 55% higher. A barrier that rests on an extended curve is rough. Searching 61 defects again, with three times the random moves, found a lower state at 7 of their 183 stable charges (4%).", "definitions": "Q is the mass-weighted distance along the straight line from the higher charge's minimum (x = 0) to the lower's (x = 1). A charge's relaxation energy is its energy at the other's structure above its own minimum. Its phonon energy is from the cell's curvature along Q about that minimum, and its Huang–Rhys factor counts the phonons in its relaxation. A barrier on the curves is the least classical energy at which the two states meet, with the carrier at its band's edge. Tunnelling or a crossing off the line can make a real activation energy far lower, and a repulsive centre's field adds to it. Marcus's is (released − λ)²/4λ, for the mean relaxation energy λ, where the two are within twofold. A capture is inverted if it releases more than the final charge's relaxation energy. Light's energies are vertical ones, between the level and that band's edge. They're given where they lie in the gap and both charges keep the carrier on the defect, and don't show that it glows. A width is at half height, for a Gaussian. It takes one vibration along the line for all those in the cell, and so is narrower than they would give wherever soft and stiff ones both take part. A cross-section is for direct capture by many phonons alone, into one final structure, and is the coefficient over √(3kT/m), with the density-of-states mass. It leaves out capture through excited or hydrogen-like states, other vibrations, Auger capture and light, so a real one can be far larger. The carrier is taken to be in its band, though many oxides trap holes by themselves. A host's atom between the sites, with an empty site beside it, has sometimes just swung aside by about 1 Å, with its bonds whole. A small v is a vacancy.", "notes_with_values_in_HSE06_unless_they_name_another_method": ["Some of these results are doubtful; see the notes after them."], "band_gap_eV": {"HSE06": 5.59, "DD-r²SCAN": 6.65, "HISS": 6.62, "r²SCAN": 4.91}, "level_above_valence_band_eV": {"HSE06": 3.86, "DD-r²SCAN": 4.47, "HISS": 4.45, "r²SCAN": 3.3}, "distance_between_the_minima_u½Å": {"HSE06": 2.03, "DD-r²SCAN": 2.07, "HISS": 2.14, "r²SCAN": 1.99}, "longest_move_of_an_atom_Å": {"HSE06": 0.21, "DD-r²SCAN": 0.21, "HISS": 0.22, "r²SCAN": 0.2}, "part_of_each_relaxation_energy_from_ions_beyond_the_cell_eV": 0.2, "states": [{"charge": 1, "net_spin_μB": 1, "structure_in_HSE06": "One Ge lies 0.59 Å from a 4-fold site of Al, with 3 N at 1.90 to 1.91 Å and 1 S at 2.34 Å. One S lies on a 4-fold site of N, with 3 Al at 2.23 to 2.27 Å and 1 Ge at 2.34 Å. Those two atoms are 2.34 Å apart.", "relaxation_energy_eV": {"HSE06": 1.13, "DD-r²SCAN": 1.21, "HISS": 1.26, "r²SCAN": 1.1}, "phonon_energy_meV": {"HSE06": 43, "DD-r²SCAN": 44, "HISS": 43, "r²SCAN": 43}, "Huang_Rhys_factor": {"HSE06": 24.0, "DD-r²SCAN": 25.0, "HISS": 26.0, "r²SCAN": 22.0}}, {"charge": 0, "net_spin_μB": 0, "structure_in_HSE06": "One Ge lies 0.80 Å from a 4-fold site of Al, with 3 N at 1.98 Å, 2 Al at 2.46 to 2.47 Å and 1 S at 2.49 Å. One S lies on a 4-fold site of N, with 3 Al at 2.22 to 2.25 Å and 1 Ge at 2.49 Å. Those two atoms are 2.49 Å apart.", "relaxation_energy_eV": {"HSE06": 1.2, "DD-r²SCAN": 1.28, "HISS": 1.35, "r²SCAN": 1.16}, "phonon_energy_meV": {"HSE06": 47, "DD-r²SCAN": 49, "HISS": 48, "r²SCAN": 47}, "Huang_Rhys_factor": {"HSE06": 23.0, "DD-r²SCAN": 24.0, "HISS": 25.0, "r²SCAN": 22.0}}], "electron_capture": {"reaction": "Ge_Al–S_N(+1) + e⁻ → Ge_Al–S_N(0)", "centre": "attractive", "energy_released_eV": {"HSE06": 1.74, "DD-r²SCAN": 2.17, "HISS": 2.17, "r²SCAN": 1.61}, "barrier_on_the_curves_eV": {"HSE06": 0.07, "r²SCAN": 0.05}, "Marcus's_barrier_eV": {"HSE06": 0.07, "DD-r²SCAN": 0.17, "HISS": 0.14, "r²SCAN": 0.05}, "emitted_light_eV": {"HSE06": 0.54, "DD-r²SCAN": 0.89, "HISS": 0.83, "r²SCAN": 0.45}, "its_width_at_0_K_eV": {"DD-r²SCAN": 0.61, "HISS": 0.62}, "absorbed_light_that_frees_the_carrier_eV": {"HSE06": 2.87, "DD-r²SCAN": 3.38, "HISS": 3.44, "r²SCAN": 2.71}, "doubts_on_the_cross_section": "A value over 1.4e-13 cm² passes what s-wave scattering allows at 300 K, so it only shows that the capture is very fast.", "direct_multiphonon_cross_section_at_300_K_cm²": {"HSE06": 1.8e-13, "DD-r²SCAN": 1.7e-14, "HISS": 3.4e-14, "r²SCAN": 2.7e-13}, "its_range_among_the_hybrids_in_decades": 1.0, "in_HSE06": {"coupling_eV_per_u½Å": 0.13, "coupling_taken_at": "Ge_Al–S_N(0)", "Sommerfeld_factor_at_300_K": 11.0, "coefficient_at_300_K_cm³_per_s": 3.7e-06, "cross_section_cm²": {"150 K": 2.6e-13, "450 K": 1.6e-13}, "its_activation_energy_near_300_K_eV": -0.01}}, "hole_capture": {"reaction": "Ge_Al–S_N(0) + h⁺ → Ge_Al–S_N(+1)", "centre": "neutral", "energy_released_eV": {"HSE06": 3.86, "DD-r²SCAN": 4.47, "HISS": 4.45, "r²SCAN": 3.3}, "barrier_on_the_curves_eV": {"HSE06": "over 2.5", "DD-r²SCAN": "over 2.5", "HISS": "over 2.5"}, "Marcus's_barrier_eV": {"HSE06": 1.55, "DD-r²SCAN": 2.09, "HISS": 1.89, "r²SCAN": 1.04}, "emitted_light_eV": {"HSE06": 2.72, "DD-r²SCAN": 3.26, "HISS": 3.18, "r²SCAN": 2.2}, "its_width_at_0_K_eV": {"HSE06": 0.58, "DD-r²SCAN": 0.6, "HISS": 0.61, "r²SCAN": 0.57}, "absorbed_light_that_frees_the_carrier_eV": {"HSE06": 5.05, "DD-r²SCAN": 5.76, "HISS": 5.79, "r²SCAN": 4.46}, "doubts_on_the_cross_section": "In HSE06 the capture releases over three times its relaxation energy, where one vibration gives far too little, and other routes usually take over.", "direct_multiphonon_cross_section_at_300_K_cm²": {"HSE06": "under 1e-24", "DD-r²SCAN": "under 1e-24", "HISS": "under 1e-24", "r²SCAN": "under 1e-24"}, "in_HSE06": {"coupling_eV_per_u½Å": 0.013, "coupling_taken_at": "Ge_Al–S_N(+1)", "Sommerfeld_factor_at_300_K": 1.0}}, "agreement_between_methods": {"the_level_lies": {"in the gap's upper half": "HSE06, DD-r²SCAN, HISS and r²SCAN"}, "the_lower_barrier_on_the_curves_is": {"the electron's": "HSE06, DD-r²SCAN, HISS and r²SCAN"}, "the_electron's_capture_is": {"inverted": "HSE06, DD-r²SCAN, HISS and r²SCAN"}, "the_hole's_capture_is": {"inverted": "HSE06, DD-r²SCAN, HISS and r²SCAN"}, "range_of_λ_among_the_hybrids_as_percent_of_its_mean": 11}, "atoms_in_HSE06": {"orbital_that_takes_the_carrier": "By Löwdin's projections at x = 0.5 and one k-point, which can make like atoms differ, it has 35% on Ge1 (mostly p), 12% on N1 (mostly p), 12% on N2 (mostly p) and 8% on N3 (mostly p), and 3% on the half of the atoms that is furthest from the defect.", "bonds_and_near_distances_that_change_most_Å_from_+1_to_0": ["Al5–Ge1 2.676 → 2.470", "Al4–Ge1 2.669 → 2.464", "Ge1–S1 2.343 → 2.493", "N1–Ge1 1.904 → 1.980", "N2–Ge1 1.905 → 1.979", "N3–Ge1 1.911 → 1.979"], "columns": "atom | place at x = 0, in Å from the defect's middle | move to x = 1, in Å | moments at x = 0 and 1, in μB | Bader charges likewise", "nearest_atoms": ["Ge1 | -0.96 -0.55 0.39 | -0.17 -0.10 0.07 | 0.31 0.00 | 1.48 0.92", "S1 | 0.96 0.55 -0.39 | -0.04 -0.03 0.03 | 0.00 0.00 | -1.54 -1.59", "N1 | -2.11 0.70 -0.46 | -0.01 0.06 -0.04 | 0.12 0.00 | -2.20 -2.24", "N2 | -0.45 -2.18 -0.46 | 0.04 -0.04 -0.04 | 0.12 0.00 | -2.20 -2.24", "N3 | -0.48 -0.28 2.22 | 0.02 0.01 0.06 | 0.09 0.00 | -2.21 -2.25", "Al1 | 2.84 -0.41 0.30 | -0.02 0.01 -0.01 | 0.00 0.00 | 2.46 2.46", "Al2 | 1.06 2.67 0.30 | 0.00 -0.03 -0.01 | 0.00 0.00 | 2.46 2.46", "Al3 | 1.06 0.61 -2.66 | 0.00 0.00 0.06 | 0.00 0.00 | 2.47 2.47", "Al4 | -3.61 -0.30 0.21 | 0.05 -0.02 0.01 | 0.06 0.00 | 2.48 2.48", "Al5 | -2.07 -2.98 0.21 | 0.01 0.06 0.01 | 0.06 0.00 | 2.48 2.48"]}, "curves_in_HSE06": {"columns": "x | Q in u½Å | the cell's energy in eV above its own minimum, of Ge_Al–S_N(+1) | of Ge_Al–S_N(0). Brackets mark a point that the curve leaves out, as one charge's electrons are changing their state there or before it, and a dash one that wasn't obtained.", "points": ["-2.38 | -4.83 | 2.874 | –", "-1.31 | -2.66 | 1.280 | (3.326)", "-0.83 | -1.68 | 0.581 | (2.617)", "-0.39 | -0.79 | 0.135 | 1.769", "0.00 | 0.00 | 0.000 | 0.997", "0.25 | 0.51 | 0.058 | 0.582", "0.50 | 1.02 | 0.232 | 0.266", "0.75 | 1.52 | 0.525 | 0.068", "1.00 | 2.03 | 0.935 | 0.000", "1.36 | 2.76 | 1.727 | 0.147", "1.72 | 3.50 | 2.772 | 0.606", "2.09 | 4.25 | 4.081 | 1.404", "2.48 | 5.04 | 5.710 | 2.603"]}, "host_crystal": {"primitive_cell_Å": ["3.1071 0.0000 0.0000", "-1.5536 2.6908 0.0000", "0.0000 0.0000 4.9789"], "supercell_matrix": [[-4, 0, 0], [1, -2, 2], [2, 5, 0]], "nearest_image_Å": 12.4, "means_over_directions_in_r²SCAN": {"optical_permittivity": 4.24, "static_permittivity": 8.23, "mean_longitudinal_optical_phonon_meV": 113}, "masses_of_one_band_and_valley_in_HSE06": {"electron": {"density_of_states": 0.3, "harmonic_mean": 0.3}, "hole": {"density_of_states": 1.6, "harmonic_mean": 0.64}}}, "notes_on_the_results": {"notes_with_values_in_HSE06_unless_they_name_another_method": ["Ge_Al–S_N(+1) is never the lowest charge (a negative U), by at least 0.03 eV: +2 and 0 are equal at 3.88 eV from the valence band's edge."]}, "run_times": ["HSE06 relaxation and search for lower electronic states in our DFT code, 3 runs (160 atoms): 17 to 23 s each on one H100.", "HSE06 in our DFT code: both charges' relaxations, the points of both curves, and the searches for lower electronic states (160 atoms): 132 s on one H100.", "HSE06 relaxation of the perfect supercell, and band edges in the primitive cell, in our DFT code (160 atoms): 16 s on one H200.", "HSE06 electron–phonon couplings with the band edges in our DFT code (160 atoms): 80 s on one H100.", "DD-r²SCAN in our DFT code: both charges' relaxations, the points of both curves, and the searches for lower electronic states (160 atoms): 157 s on one H100.", "DD-r²SCAN relaxation of the perfect supercell, and band edges in the primitive cell, in our DFT code (160 atoms): 17 s on one H200.", "HISS in our DFT code: both charges' relaxations, the points of both curves, and the searches for lower electronic states (160 atoms): 156 s on one H100.", "HISS relaxation of the perfect supercell, and band edges in the primitive cell, in our DFT code (160 atoms): 34 s on one H200.", "r²SCAN in our DFT code: both charges' relaxations, the points of both curves, and the searches for lower electronic states (160 atoms): 602 s on 32 vCPUs (AMD EPYC 9755).", "r²SCAN relaxation of the perfect supercell, and band edges in the primitive cell, in our DFT code (160 atoms): 12 s on one H200."]}